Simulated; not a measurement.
{"formula": "Co4Rh", "space_group": "I4/m", "property": "relaxed structure and formation energy", "method": {"name": "r²SCAN", "program": "dft", "known_error": "On magnetic metals in our tests, it missed measured formation enthalpies by 0.08 eV per atom and volumes by 2% on average. Its competing phases and elements may have used any of our builds. Put on one zero, their energies agreed within 0.13 meV per atom in nine of ten, but about one magnetic run in fifty ended in another state."}, "notes": ["A learned potential took the relaxation's first steps, and DFT finished it. No distortion of lower symmetry was looked for, except any that an order of spins or orbitals brings, so the crystal may be unstable against one.", "The hull is built from a list of measured and predicted phases of these elements, in the same method. Most of those were relaxed by a learned potential and then loosely by DFT, which in a few left the potential's cell as it was.", "In our tests the cohesive energies of 22 transition metals missed by 0.4 eV per atom on average, and a compound carries its elements' errors in proportion.", "The states at the Fermi level are averaged over about 0.1 eV.", "The formation energy is relative to ferromagnetic fcc Co (lower in r²SCAN than its usual form) and fcc Rh.", "r²SCAN puts the magnetic metals Cr, Fe and Co too low in energy beside many of their compounds, so one that has been made can seem unstable, most of all where that element is among its competing phases. In our tests, the formation energies of CoSb, Co₂P, Zr₂Co, HfCo₂, FeGe, FeSi and Cr₃Si lay about 0.1 to 0.2 eV per atom above measured ones, but those of Pt's alloys with Cr or Fe (CrPt₃, FePt, FePt₃ and Fe₃Pt) lay about as far below.", "The calculation leaves out spin–orbit coupling, which is strong on Rh, and can change or remove the moments, and with them the order and any gap.", "r²SCAN can give a metal moments that are too large, or that the real one lacks, and can choose the wrong order."], "structure": {"cell": {"a": 6.45, "c": 2.816}, "sites": [["Co", "8h", 0.1857, 0.3884, 0], ["Rh", "2a", 0, 0, 0]], "relaxed_in": "r²SCAN", "before_relaxation": {"source": "a calculated one from the Alexandria database", "space_group": "I4/m", "cell": {"a": 6.598, "c": 2.712}, "sites": [["Co", "8h", 0.1754, 0.3784, 0], ["Rh", "2a", 0, 0, 0]]}}, "values": {"formation_energy_eV_per_atom": -0.016, "energy_above_hull_meV_per_atom": 0, "cohesive_energy_eV_per_atom": 4.89, "band_gap_eV": 0.0, "states_at_fermi_level_per_eV_per_atom": 0.76, "unenhanced_sommerfeld_coefficient_mJ_per_K2_per_mol_of_atoms": 1.78, "density_g_per_cm3": 9.6, "volume_Å3_per_atom": 11.71, "magnetic_order": "ferromagnetic", "kind_of_order_is_decided_in_this_method": true, "net_moment_μB_per_formula_unit": 8.92, "dimensions_of_bonding": 3, "is_polar": false, "nearest_neighbours_Å": {"Co–Co": 2.42, "Co–Rh": 2.57}, "neighbours": {"Co": "9 Co (6 at 2.42 to 2.43 and 3 at 2.79 to 2.82 Å) and 3 Rh (2 at 2.57 and 1 at 2.78 Å)", "Rh": "12 Co (8 at 2.57 and 4 at 2.78 Å) and 2 Rh at 2.82 Å"}, "lowest_mixture_of_other_formulas": [{"formula": "Co", "share_of_atoms": 0.567}, {"formula": "Co7Rh6", "space_group": "R-3m", "share_of_atoms": 0.433, "formation_energy_eV_per_atom": -0.029, "structure_is_from": "our own calculations"}], "energy_above_that_mixture_meV_per_atom": -4}, "notes_on_the_results": {"notes": ["Another structure of this formula, one from Alexandria in space group I4/m too, with much the same sites, lies 29 meV per atom above the crystal."]}, "run_times": {"relaxation_and_ground_state": ["The learned potential PET-OMat, first guess at the structure, which DFT may not use (5 atoms): 8 s on 4 vCPUs (Intel Xeon).", "r²SCAN single point, 12 runs: from 7 s (5 atoms, 648 k-points, light settings) to 50 s (20 atoms, 160 k-points, spin-polarised, light settings) on 4 vCPUs, summing to 3.4 min.", "r²SCAN single point, 3 runs (10 atoms, 324 k-points, spin-polarised, light settings): 12 to 25 s each on 16 vCPUs, summing to 52 s.", "r²SCAN single point (20 atoms, 384 k-points, spin-polarised): 4 s on one H100 GPU.", "r²SCAN relaxation, 2 runs (5 atoms, spin-polarised): 24 s (648 k-points, 6 steps) and 28 s (756 k-points, 3 steps) on 4 vCPUs.", "r²SCAN relaxation (10 atoms, 288 k-points, spin-polarised, 7 steps): 4 s on one H100 GPU.", "r²SCAN relaxation, 2 runs (spin-polarised): 36 s (20 atoms, 180 k-points, 9 steps) and 63 s (5 atoms, 648 k-points, 8 steps) on 16 vCPUs.", "r²SCAN single point with band energies (5 atoms, 1,536 k-points, bands at 550 k-points, spin-polarised): 5 s on 16 vCPUs (AMD EPYC 9R05).", "Together these used 59 vCPU-minutes and 8 s of an H100."]}}